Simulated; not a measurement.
{"formula": "Li3ScP2", "space_group": "P-3m1", "property": "band gap", "method": {"name": "HSE06, without phonons or spin–orbit coupling, but for the values that name the coupling", "program": "dft", "known_error": "In our tests on 27 semiconductors to which it gave under 1 eV, HSE06 missed the measured gap by 0.2 eV on average."}, "values": {"band_gap_eV": 0.44, "gap_type": "indirect", "valence_top_at": "Γ", "conduction_bottom_at": "L", "least_direct_gap_eV": 1.64, "least_direct_gap_at": "Γ", "band_gap_with_spin_orbit_eV": 0.44}, "structure": {"cell": {"a": 4, "c": 6.326}, "sites": [["Li", "1a", 0, 0, 0], ["Li", "2d", "1/3", "2/3", 0.1559], ["Sc", "1b", 0, 0, 0.5], ["P", "2d", "1/3", "2/3", 0.7405]], "relaxed_in": "r²SCAN", "starting_structure": "a calculated one, made by putting other elements into a structure from the Materials Project or the Crystallography Open Database and relaxing it with the learned potential PET-OMat"}, "ground_state": {"method": "r²SCAN", "program": "dft", "energy_above_hull_meV_per_atom": 29, "band_gap_eV": 0.12, "magnetic_order": "none"}, "notes_on_the_results": {"notes": ["Spin–orbit coupling doesn't change the gap in r²SCAN on this structure, and so is taken not to change HSE06's."]}, "run_times": {"this_property": ["HSE06 single point with band energies (6 atoms, 240 k-points, bands at 1 k-point): 15 s on 16 vCPUs (Intel Xeon).", "r²SCAN+SOC single point with band energies (6 atoms, 240 k-points, with a search for the band edges over many further k-points): 4 s on 16 vCPUs (Intel Xeon).", "Together these used 5.1 vCPU-minutes.", "Of these, the runs added for a study of the band edges with spin–orbit coupling (methods run: r²SCAN+SOC) used 64 vCPU-seconds.", "A calculation may also rest on runs that weren't added for it."]}}